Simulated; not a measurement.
{"formula": "CaTa2O(P4O13)(P2O7)", "space_group": "C2/m", "property": "refractive index and optical absorption", "method": {"name": "r²SCAN by independent particles, moved to HSE06's gap, without excitons, local fields, phonons or spin–orbit coupling", "program": "dft", "known_error": "In our tests on 54 crystals with direct gaps over 1.2 eV, it missed the refractive index measured below the gap by 3% on average, while Abbe numbers were about a quarter too high, and absorption near the edge was often only half the measured."}, "notes": ["The onsets share the error of HSE06's gap. In our tests on 35 oxides of early transition metals to which it gave over 4 eV, HSE06's gap was always wider than the measured one, mostly an edge of absorption, by 1.0 eV on average.", "Coordinates of k are in the reciprocal axes of the conventional cell.", "The remaining notes are on the crystal's structure and ground state.", "In a wide-gap oxide of Ti, V, Nb, Ta, Mo or W, the gap in r²SCAN is typically 0 to 15% below the measured edge of absorption, by our tests."], "structure": {"cell": {"a": 13.312, "b": 10.642, "c": 12.413, "beta": 96.08}, "sites": [["Ca", "4i", 0.2248, 0, 0.6334], ["Ta", "4g", 0, 0.2444, 0], ["Ta", "4i", 0.2867, 0, 0.3209], ["P", "4i", 0.1403, 0, 0.9088], ["P", "4i", 0.3434, 0, 0.043], ["P", "8j", 0.0597, 0.2644, 0.6027], ["P", "8j", 0.1108, 0.2399, 0.267], ["O", "4h", 0, 0.3321, 0.5], ["O", "4i", 0.1265, 0, 0.7896], ["O", "4i", 0.2595, 0, 0.9428], ["O", "4i", 0.2779, 0, 0.4601], ["O", "4i", 0.2974, 0, 0.1463], ["O", "8j", 0.0245, 0.1956, 0.3385], ["O", "8j", 0.0573, 0.2386, 0.1497], ["O", "8j", 0.0943, 0.3815, 0.9722], ["O", "8j", 0.0988, 0.1161, 0.9647], ["O", "8j", 0.1014, 0.3701, 0.6764], ["O", "8j", 0.1306, 0.1702, 0.5689], ["O", "8j", 0.1518, 0.364, 0.2991], ["O", "8j", 0.185, 0.1312, 0.2774]], "relaxed_in": "r²SCAN", "starting_structure": "a guess, made by putting other elements into another crystal's structure, and relaxing or resizing it with learned potentials"}, "values": {"refractive_index_at_long_wavelengths": 1.64, "electronic_permittivity": 2.68, "refractive_index_at_589_nm": 1.66, "refractive_index_at_589_nm_by_polarisation": {"at 4° from a": 1.63, "along b": 1.66, "nearly perpendicular to the ab plane": 1.69}, "birefringence_at_long_wavelengths": 0.053, "birefringence_at_589_nm": 0.058, "abbe_number": 43, "onset_of_direct_absorption_at_1_per_μm_eV": 5.36, "onset_above_band_gap_eV": 0.51, "onset_of_direct_absorption_at_10_per_μm_eV": 5.68, "direct_absorption_at_589_nm_per_μm": 0, "efficiency_of_an_ideal_solar_cell_0.5_μm_thick_by_direct_absorption_percent": 0.0}, "ground_state": {"method": "r²SCAN", "program": "dft", "energy_above_hull_meV_per_atom": 0, "magnetic_order": "none"}, "notes_on_the_results": {"notes": ["Every transition is moved up by 1.13 eV, which makes the least direct gap 4.85 eV, as in HSE06. That is also its band gap.", "The transition across r²SCAN's least direct gap, at the zone-boundary point k = (0, 0, 0.5), is forbidden or nearly so: its Kane energy 2|p|²/m is under 0.01 eV. The first transition at that point whose mean Kane energy is 1 eV or more lies 1.26 eV higher.", "Direct absorption that is under 1 per μm, but can still matter in a thick piece, begins at the least direct gap of 4.85 eV.", "Some polarisation reaches 1 per μm at 5.26 eV, and at 5.59 eV all of them do, a spread of 0.33 eV. The first polarisation lies along b and the last at 47° from a, 90° apart.", "Up to 12 eV, the mean ε₂, smoothed by 0.1 eV, has peaks of 1.4 at 5.8 eV, 1.6 at 6.7 eV and 2.3 at 7.8 eV."]}, "run_times": {"this_property": ["HSE06 single point with band energies (60 atoms, 9 k-points, bands at 5 k-points): 38 s on 32 vCPUs (AMD EPYC).", "r²SCAN single point with independent-particle optics (60 atoms, 24 k-points, 12-point k-mesh for the optics, 406 bands, k·p interpolation between the k-points): 91 s on 16 vCPUs (AMD EPYC).", "r²SCAN single point with independent-particle optics (60 atoms, 24 k-points, 1 k-point for the optics, 134 empty bands): 41 s on 16 vCPUs (AMD EPYC).", "Together these used 55 vCPU-minutes."]}}